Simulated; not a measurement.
{"step": "AlH2(Cp)* → AlH2* + (Cp)*", "abbreviations": {"Cp": "cyclopentadienyl, C5H5"}, "face": "θ-CuAl₂(101)", "about": "Part of a network of reactions for the thermal atomic layer deposition of CuAl2 on itself. The slab was cut from the crystal at rev-vdW-DF2's lattice (a = 6.044, c = 4.870 Å), and is 6.3 Å thick, with its lowest 42% of atoms held and Al and Cu outermost. In rev-vdW-DF2 its surface energy is 20% above that of the lowest face that was tried, (001), at chemical potentials midway between those of the film's equilibria with its two neighbouring solids. In rev-vdW-DF2's tests of this slab with Cl, CO and an adatom, a finer k-mesh than the energies' moved an energy of adsorption by up to 0.03 eV (2.5%), a wider cell (where the site was the same) by 0.01 eV (1.1%), and more held layers by 0.11 eV (10.4%), where the percentages are of those energies' mean size. By rev-vdW-DF2's static energies this ending would take up more Al even at the film's Al-poor limit, so a lone fragment here binds to a face that would probably be partly covered. The film is taken to be this form of the crystal, though it may grow in another, or be amorphous.", "method": "Plane-wave PAW DFT in our DFT code. rev-vdW-DF2 made the structures and vibrations, from starts that learned potentials proposed, and r²SCAN+rVV10, optB88-vdW and RPBE are single points on those structures. optB88-vdW is close kin to rev-vdW-DF2, so their agreement shows little, and RPBE has no dispersion, so it binds large fragments too weakly. A star marks what is adsorbed. Each fragment is alone in its cell on a clean face, where a film that grows is crowded and rough. Energies are electronic, with no zero-point energy unless they say so. The slab is Al48Cu24, with its lowest 30 atoms held, in a cell of 1.41 nm² by 22.5 Å, with a dipole correction. Its k-mesh is 2×2 shifted for structures and 3×3 shifted for energies, which are extrapolated from a Gaussian smearing of 0.2 eV. Each energy had a search for lower electronic states. rev-vdW-DF2's also tested for a magnet, and the other methods have spin only where it found one. Wavenumbers are with the slab held still, so by the reduced mass the stretch of a bond to one of its atoms is too low, by up to about half where that atom is much the lighter. Reactants and products are each at their lowest found, and apart, from runs that aren't among those timed here. Free molecules and solids were relaxed in rev-vdW-DF2 too, in cells and meshes of their own, and each method has one cutoff for them and the slab. Atoms count as bonded within 1.22 times the sum of their covalent radii plus 0.1 Å, and hollows of different stacking aren't told apart.", "search": "The learned potential PET-MAD began 32 scans, and refined the lowest, which it also tried at 24 other places. Another learned potential climbed from 32 copies of the lowest tops. DFT tried 3 of the lowest paths, and a lower one may exist. Moves between sites and conformers are taken to be faster than the step. One calculator jumped between all these structures, which is the likely cause of any warning on its trajectory's energy.", "known_errors": ["Against 15 barriers of small molecules on Ru, Rh, Ir and NiAl, derived from measurements (three are those of functionals that match molecular beams, one of them RPBE), the mean absolute error was 0.41 eV (46% of the mean size) in rev-vdW-DF2, 0.50 (55%) in r²SCAN+rVV10, 0.35 (39%) in optB88-vdW and 0.16 (18%) in RPBE. On average rev-vdW-DF2 put the 7 from the gas 0.56 eV (77%) too low, the 5 splittings on the surface 0.29 eV (31%) too low and the 3 recombinations 0.28 eV (22%) too high. In rev-vdW-DF2, 29 differences between them of over 0.2 eV (0.87 on average) were 58% off, and 86% had the right sign. So rev-vdW-DF2 missed our pass mark (0.2 eV and 25%, with differences under 50% off and 85% right in sign). RPBE met it. Trends between faces are barely tested. No measured case had a halogen, a precursor or a large ligand, or was on Mo or a silicide.", "In all 26 whole reactions that were checked against tabulated enthalpies (of metal halides, carbonyls and RuO₄), all four methods put the way from the gaseous precursor to the film too far uphill, by a mean 1.6 to 1.9 eV a molecule (47% to 57% of the mean size). Their spread doesn't show this error, and how it's shared among the steps is unknown.", "A random 162 steps were searched again on PET-MAD alone, about three times as hard and from another seed. In rev-vdW-DF2 its top was over 0.1 eV lower (about 14% of a typical barrier) in 24, and that much higher in 11. Only 10 of the lower ones were converged saddles that lead to the products, and those were at most 0.5 eV lower.", "As a test of the program alone, VASP made r²SCAN+rVV10 single points on the same structures for 1099 steps of smaller fragments without spin. Its barriers differed from our DFT code's by a mean 0.004 eV (0.6% of their mean size), and by at most 0.03."], "outcome": "In DFT a rough band between a minimum of the reactants and one of the products showed no saddle above both, so the top is the highest minimum on it.", "top_above_the_reactants_eV": {"r²SCAN+rVV10": 0.47, "optB88-vdW": 0.56, "RPBE": 0.54}, "top_above_the_free_molecule_eV": {"r²SCAN+rVV10": -1.33, "RPBE": -0.01, "signs": "too near zero to tell"}, "reaction_energy_eV": {"rev-vdW-DF2": 0.09, "r²SCAN+rVV10": 0.07, "optB88-vdW": 0.13, "RPBE": 0.15, "range": "0.08 eV, 73% of their mean size (0.06 eV without RPBE)", "signs": "agree"}, "rates": {"about": "By transition-state theory, at kT/h over the highest in free energy of the top and the two sides, with no tunnelling, diffusion or count of equivalent paths. Where two fragments meet, a constant is per site, and is to be multiplied by both coverages. The adsorbate's atoms vibrate harmonically on a rigid slab, with imaginary modes and those under 50 cm⁻¹ raised to that, which understates the entropy of what is loosely bound.", "°C": [200, 300, 400], "forward": {"rev-vdW-DF2_zero_point_change_to_the_top_eV": -0.02, "rev-vdW-DF2_prefactor_over_the_top_at_300_°C_per_s": "1.1e+13", "log10_rate_constant_per_s": {"rev-vdW-DF2": [7.0, 8.2, 9.0], "r²SCAN+rVV10": [8.0, 9.0, 9.7], "optB88-vdW": [7.1, 8.2, 9.0], "RPBE": [7.3, 8.4, 9.2], "range": [1.0, 0.8, 0.7], "range_without_RPBE": [1.0, 0.8, 0.7]}}, "backward": {"rev-vdW-DF2_zero_point_change_to_the_top_eV": 0.02, "rev-vdW-DF2_prefactor_over_the_top_at_300_°C_per_s": "6.8e+12", "log10_rate_constant_per_s": {"rev-vdW-DF2": [7.5, 8.5, 9.2], "r²SCAN+rVV10": [8.3, 9.1, 9.7], "optB88-vdW": [8.0, 8.9, 9.5], "RPBE": [8.4, 9.2, 9.8], "range": [0.9, 0.7, 0.6], "range_without_RPBE": [0.8, 0.6, 0.5]}}, "from_the_gas": {"about": "Of an ideal gas that is trapped at every collision, and then either leaves or takes this step, on 15 sites a nm².", "collisions_per_site_and_s_at_10_Pa": [8300.0, 7600.0, 7000.0], "log10_chance_per_collision": {"rev-vdW-DF2": [0.0, 0.0, 0.0], "r²SCAN+rVV10": [0.0, 0.0, 0.0], "optB88-vdW": [0.0, 0.0, 0.0], "RPBE": [-4.8, -4.6, -4.4], "range": [4.8, 4.6, 4.4], "range_without_RPBE": [0.0, 0.0, 0.0]}}}, "in_rev-vdW-DF2": {"apart": {"AlH2(Cp)*": "Al to 1 Al and 1 Cu; C to 1 Al (×2); H to 1 Al", "AlH2*": "Al to 2 Al and 1 Cu; H to 1 Al", "(Cp)*": "C to 1 Al; C to 1 Cu"}, "along_the_path": {"before": {"eV_against_the_top_on_the_structures_mesh": 0.0, "parting_Al1–C4_Å": 2.4, "bonded": "Al to 2 Al and 1 Cu; C to 1 Al; H to 1 Al"}, "top": {"eV_against_the_top_on_the_structures_mesh": 0.0, "parting_Al1–C4_Å": 2.4, "bonded": "Al to 2 Al and 1 Cu; C to 1 Al; H to 1 Al"}, "after": {"eV_against_the_top_on_the_structures_mesh": -0.02, "parting_Al1–C4_Å": 3.23, "bonded": "Al to 2 Al and 1 Cu; C to 1 Al; C to 1 Cu; H to 1 Al"}}, "at_the_top": {"bonds_to_the_slab_Å": {"Al1–Cu(s)": [2.54], "Al1–Al(s)": [2.74, 2.78], "C6–Al(s)": [2.14], "H13–Al(s)": [1.74]}, "own_bonds_Å": {"Al1–C4": 2.4, "C2–C4": 1.41, "C4–C6": 1.47, "C6–C8": 1.45, "C2–C10": 1.42, "C8–C10": 1.39, "Al1–H12": 1.6, "Al1–H13": 1.77}, "bader_charge_e": -0.69, "bader_charges_e": {"Al1": 1.55, "C2": -0.08, "C4": -0.3, "C6": -0.47, "C8": -0.08, "C10": -0.03}, "work_function_eV": {"clean": 4.6, "with_it": 4.27}, "d_band_centre_of_the_bonded_atoms_when_clean_eV": -3.3, "largest_move_of_a_slab_atom_Å": 0.16, "wavenumbers_cm-1": "51 66 83 94 134 172 193 244 256 401 554 563 598 615 730 749 753 798 821 847 887 968 983 1050 1060 1093 1145 1224 1282 1301 1351 1391 1445 1830 3010 3062 3100 3114 3133", "structure_Å": "Al1 0.00 0.00 1.69; C2 2.21 -0.22 3.17; H3 1.54 -0.87 3.73; C4 1.90 1.07 2.69; H5 1.10 1.72 3.07; C6 3.12 1.62 2.09; H7 3.37 2.68 2.27; C8 4.13 0.59 2.25; H9 5.19 0.72 2.03; C10 3.55 -0.53 2.83; H11 4.04 -1.49 3.02; H12 -0.77 -0.10 3.08; H13 0.65 -1.63 1.43; Al(s) 0.30 1.45 -0.66; Cu(s) -1.60 -0.14 -0.28; Al(s) -0.02 -2.07 -0.11; Al(s) 2.89 1.87 -0.03"}}, "notes": ["No barrier was sought between the gas and its adsorbed state."], "run_times": ["a search for a fragment's poses with the learned potential PET-MAD (85 atoms): 621 s on 16 vCPUs (AMD EPYC).", "a search for a step's saddles with the learned potential PET-MAD (85 atoms): 2,166 s on 16 vCPUs (AMD EPYC).", "rev-vdW-DF2 search for a saddle and its ends in our DFT code, with the learned potential PET-MAD choosing the steps, 2 runs (85 atoms): 111 to 3,290 s each on 16 vCPUs (AMD EPYC, Intel Xeon).", "rev-vdW-DF2 relaxation of a slab in our DFT code (72 atoms): 53 s on 16 vCPUs (Intel Xeon).", "rev-vdW-DF2 single point on a slab in our DFT code, with a search for lower electronic states, 3 runs (72 to 85 atoms): 18 to 276 s each on 16 vCPUs (AMD EPYC, Intel Xeon).", "r²SCAN+rVV10 single point on a slab in our DFT code, with a search for lower electronic states, 2 runs (72 to 85 atoms): 142 to 152 s each on 16 vCPUs (AMD EPYC, Intel Xeon).", "optB88-vdW single point on a slab in our DFT code, with a search for lower electronic states, 2 runs (72 to 85 atoms): 28 to 145 s each on 16 vCPUs (AMD EPYC, Intel Xeon).", "RPBE single point on a slab in our DFT code, with a search for lower electronic states, 2 runs (72 to 85 atoms): 21 to 48 s each on 16 vCPUs (AMD EPYC, Intel Xeon).", "searches for saddles and their ends with a learned potential, and not DFT (85 atoms): 25 s on one shared H100.", "rev-vdW-DF2 force constants of an adsorbate by finite differences in our DFT code, 3 runs (85 atoms): 244 to 434 s each on 16 vCPUs (AMD EPYC, Intel Xeon)."]}